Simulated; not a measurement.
{"film": "amorphous GeSe₂", "guest": "Tl", "charge": "+1", "method": "Plane-wave PAW DFT in our DFT code, at Γ, in fixed periodic cells with one added atom of the guest. Many starts were proposed by a learned potential, and r²SCAN found every structure here, with a cutoff of 330 eV, coarse grids and a held total spin. Energies are single points at those structures, with a free spin and the program's search for lower electronic states, in r²SCAN, r²SCAN+rVV10 and PBEsol at 570 eV, and in HSE06 and DD-PBE0 at 510 eV. (The cutoffs are smooth, and the program's warnings quote their upper ends, 10% higher.) Another method may prefer another site, spin or path than r²SCAN's. DD-PBE0 is PBE0 with 1/ε∞ of exact exchange, here 0.18. A full shell with a wide gap was tested for a magnetic state only in r²SCAN. There is no spin–orbit coupling, and no thermal or zero-point term. A cell's highest filled and lowest empty Kohn–Sham levels are given where they lie at the guest, shifted for its images, which can put them outside the gap.", "cells": "The film is modelled by 6 periodic cells, with no surface, which were chosen from 10 for a low energy and a wide gap. First a learned NEP potential quenched them from the melt at a median rate of about 0.5 K/ps under 0.3 GPa, and the learned PET-MAD-S 1.6 annealed those. r²SCAN, in an earlier build of our DFT code, then aged each by keeping whichever of over 100 local disturbances lowered it, and r²SCAN+rVV10 relaxed it to zero stress. This record uses 3 of them. ", "check_against_measurements": "This film and charge haven't been checked. In the method's main check, which it missed, singly charged ions' barriers in SiO₂ and As₂Se₃ were about a quarter too low. Six looser comparisons were from 56% too low to 31% too high, and four disputed or doubtful measurements were missed by factors of 2 to 9.", "known_errors": "Cells' barriers scatter by a median 21% of their mean. A missed chain leaves a barrier too high, and a missed site too low. Searched twice as hard from another seed, 11 barriers under 2.8 eV moved by a mean of 7% (37% at worst). Higher ones are usually too high: 11 moved by a mean of 12% (39% at worst), mostly downwards. The RPA, at r²SCAN's structures, differed from 113 full shells' barriers by a mean of 4%, and VASP's r²SCAN from 14 barriers by 1%. In cells four times as large, 9 barriers at charge +1 moved by a mean of 1.4%, and 3 other saddles weren't found again. Real films have rarer and deeper traps, and other defects, than a few small cells do.", "film_alone": {"atoms_in_a_cell": {"Ge": 34, "Se": 68}, "density_g_per_cm3": 4.15, "r²SCAN_permittivity_at_Γ_as_a_median_of_three_cells": {"static": 7.86, "optical": 5.7}, "flaws_summed_over_these_cells": {"Ge with 2 bonds": 5, "Ge with 3 bonds": 3, "Se with 3 bonds": 4, "Se with 1 bonds": 1}}, "definitions": "A cell's barrier is the highest top on the lowest chain of hops found that takes the guest from its lowest site to a site at least 10 Å away, and counts from the lowest site. The search, in r²SCAN, pulled the guest from the low sites in many directions, ran elastic bands between some of them, converged the saddles that mattered, and relaxed to both sides of each. The other methods were run only at the first site and r²SCAN's one or two highest tops, so they can miss their own highest. It's that atom's own barrier, with no field and no other defect. The charge is the whole cell's, and the barrier has no correction for its images. The film's strain energy is that of its atoms as they stand, with the guest taken away, over the untouched film. Its lasting change compares the last site with the first, each emptied and relaxed. Two of the film's atoms count as bonded up to 0.33 Å over their covalent radii's sum, unless both are Si, Ge, B or P and they share two or more N, O or C neighbours. A bond is listed as broken or made only if their distance also changes by over 0.5 Å, and a metal's contacts with metals, Si or Ge aren't listed.", "this_charge's_mean_energy_over_the_stablest_at_mid-gap_eV": {"r²SCAN": 0.0, "HSE06": 0.0}, "mean_barrier_eV": {"r²SCAN": 1.02, "r²SCAN+rVV10": 1.02, "PBEsol": 0.76, "HSE06": 0.99, "DD-PBE0": 0.99}, "methods_spread_percent_of_r²SCAN's": 25, "methods_agree_on_the_cells'_order": true, "rates": {"about": "log₁₀ of the rate a second of such a move, from each method's mean barrier, with an assumed prefactor of 10¹³ a second, no field, and the film and the charge unchanged. An error of 0.2 eV is 1.5 powers of ten at 400 °C.", "100 °C": {"r²SCAN": -0.8, "r²SCAN+rVV10": -0.8, "PBEsol": 2.7, "HSE06": -0.4, "DD-PBE0": -0.4, "r²SCAN's_slowest_and_fastest_cells": [-1.9, -0.2]}, "400 °C": {"r²SCAN": 5.4, "r²SCAN+rVV10": 5.4, "PBEsol": 7.3, "HSE06": 5.6, "DD-PBE0": 5.6, "r²SCAN's_slowest_and_fastest_cells": [4.7, 5.7]}}, "by_cell": {"cell 1": {"search": "82 pulls and 2 bands met 38 sites and 6 converged saddles, in 4,216 force calls, of which the last 3,623 gained little or nothing.", "barrier_eV": {"r²SCAN": 0.99, "r²SCAN+rVV10": 0.98, "PBEsol": 0.66, "HSE06": 0.92, "DD-PBE0": 0.93}, "r²SCAN": {"lowest_site": {"film's_bonds_changed": "none", "neighbours_Å": "none (the nearest is Se at 3.26)", "guest's_Bader_charge_e": 0.63, "cell's_moment_μB": 0, "film's_strain_energy_eV": 0.13, "atoms_within_3.6_Å_of_the_guest_xyz": "Se 1.11 0.28 3.05; Se 0.80 2.52 2.15; Se -1.26 -3.12 0.82; Se -2.69 0.95 2.02; Se -0.88 2.44 -2.39; Se 2.77 2.06 -0.98"}, "highest_top": {"distance_from_the_lowest_site_Å": 8.5, "film's_bonds_changed_since_then": "none", "neighbours_Å": "Se 3.03, Se 3.11, Se 3.12", "guest's_Bader_charge_e": 0.61, "cell's_moment_μB": 0, "film's_strain_energy_eV": 0.61, "atoms_within_3.6_Å_of_the_guest_xyz": "Se 1.86 0.41 -2.36; Se -1.42 1.12 2.53; Se 2.11 -2.24 0.53; Se -1.47 2.87 -0.74; Se -1.80 -2.80 0.29; Se -3.06 1.21 -1.30"}, "hops": [{"top_eV": 0.99, "neighbours_at_the_top_Å": "Se 3.03, Se 3.11, Se 3.12", "next_site_eV": 0.44, "neighbours_there_Å": "Se 3.10, Se 3.12, Se 3.17, Ge 3.22", "guest_moves_Å": 10.8, "film's_largest_move_Å": 0.6, "lesser_sites_passed": 1}], "film's_bonds_changed_at_the_end": "none", "lasting_change_in_the_film_eV": -0.15}}, "cell 2": {"search": "112 pulls and 6 bands met 28 sites and 14 converged saddles, in 5,606 force calls, of which the last 3,918 gained little or nothing.", "barrier_eV": {"r²SCAN": 0.98, "r²SCAN+rVV10": 0.97, "PBEsol": 0.75, "HSE06": 1.0, "DD-PBE0": 0.99}, "r²SCAN": {"lowest_site": {"film's_bonds_changed": "none", "neighbours_Å": "none (the nearest is Se at 3.25)", "guest's_Bader_charge_e": 0.66, "cell's_moment_μB": 0, "film's_strain_energy_eV": 0.08, "atoms_within_3.6_Å_of_the_guest_xyz": "Se 0.32 3.23 0.18; Se -1.89 1.39 -2.49; Se 1.13 -1.54 2.89; Se 3.24 1.00 0.97; Se 0.66 -0.26 -3.47"}, "highest_top": {"distance_from_the_lowest_site_Å": 5.9, "film's_bonds_changed_since_then": "none", "neighbours_Å": "Se 3.13, Se 3.18, Se 3.19", "guest's_Bader_charge_e": 0.64, "cell's_moment_μB": 0, "film's_strain_energy_eV": 0.49, "atoms_within_3.6_Å_of_the_guest_xyz": "Se 2.29 -1.86 1.03; Se -1.69 2.60 -0.73; Se 1.50 1.73 2.23; Se -1.55 -0.94 -2.73; Se -3.01 -1.67 0.69; Ge -2.90 0.86 -1.86"}, "hops": [{"top_eV": 0.98, "neighbours_at_the_top_Å": "Se 3.13, Se 3.18, Se 3.19", "next_site_eV": 0.3, "neighbours_there_Å": "Se 3.21", "guest_moves_Å": 6.6, "film's_largest_move_Å": 0.4, "lesser_sites_passed": 1}, {"top_eV": 0.71, "neighbours_at_the_top_Å": "Se 3.12, Se 3.16, Se 3.22", "next_site_eV": 0.54, "neighbours_there_Å": "Se 3.22, Se 3.24, Se 3.24", "guest_moves_Å": 6.0, "film's_largest_move_Å": 0.5, "lesser_sites_passed": 1}, {"top_eV": 0.68, "neighbours_at_the_top_Å": "Se 3.09, Se 3.22", "next_site_eV": 0.37, "neighbours_there_Å": "Se 3.12", "guest_moves_Å": 3.3, "film's_largest_move_Å": 0.5}], "film's_bonds_changed_at_the_end": "none", "lasting_change_in_the_film_eV": 0.0}}, "cell 3": {"search": "91 pulls and 5 bands met 43 sites and 7 converged saddles, in 4,494 force calls, of which the last 3,831 gained little or nothing.", "barrier_eV": {"r²SCAN": 1.1, "r²SCAN+rVV10": 1.12, "PBEsol": 0.86, "HSE06": 1.06, "DD-PBE0": 1.05}, "r²SCAN": {"lowest_site": {"film's_bonds_changed": {"broken": {"Ge–Se": 1}, "made": {"Ge–Se": 1}}, "neighbours_Å": "Se 3.01", "guest's_Bader_charge_e": 0.6, "cell's_moment_μB": 0, "film's_strain_energy_eV": 0.24, "atoms_within_3.6_Å_of_the_guest_xyz": "Se -1.62 -0.03 -2.53; Se 1.92 1.62 -2.39; Se -3.24 1.12 0.73; Ge 0.40 0.11 -3.54; Se -0.65 3.53 -0.10"}, "highest_top": {"distance_from_the_lowest_site_Å": 6.5, "film's_bonds_changed_since_then": {"broken": {"Ge–Se": 1}, "made": {"Ge–Se": 1}}, "neighbours_Å": "Se 3.12, Se 3.20", "guest's_Bader_charge_e": 0.67, "cell's_moment_μB": 0, "film's_strain_energy_eV": 0.5, "atoms_within_3.6_Å_of_the_guest_xyz": "Se -3.02 0.65 0.46; Se -1.26 -2.93 -0.22; Se 3.13 -0.95 -0.23; Se 1.21 3.02 -0.72"}, "hops": [{"top_eV": 0.72, "top_is": "the highest point of a pull or a band, as no saddle converged", "neighbours_at_the_top_Å": "none (the nearest is Se at 3.30)", "next_site_eV": 0.41, "neighbours_there_Å": "none (the nearest is Se at 3.30)", "guest_moves_Å": 5.8, "film's_largest_move_Å": 1.4, "lesser_sites_passed": 2}, {"top_eV": 0.65, "top_is": "the highest point of a pull or a band, as no saddle converged", "neighbours_at_the_top_Å": "Se 3.12, Se 3.23", "next_site_eV": 0.39, "neighbours_there_Å": "none (the nearest is Se at 3.31)", "guest_moves_Å": 1.1, "film's_largest_move_Å": 0.2, "lesser_sites_passed": 1}, {"top_eV": 1.1, "neighbours_at_the_top_Å": "Se 3.12, Se 3.20", "next_site_eV": 0.17, "neighbours_there_Å": "Se 3.01", "guest_moves_Å": 7.3, "film's_largest_move_Å": 0.4, "lesser_sites_passed": 1}], "film's_bonds_changed_at_the_end": {"broken": {"Ge–Se": 1}, "made": {"Ge–Se": 1}}, "lasting_change_in_the_film_eV": -0.12}}}, "doubts": ["Some of these results are doubtful; see the notes after them."], "notes_on_the_results": {"doubts": ["At the lowest site in cell 3, the guest binds to or undoes a flaw of the cell's own (Se with 1 bonds), which may hold some of the charge, and may be rarer in a real film."]}, "run_times": ["further relaxations at one charge, in r²SCAN at the searches' cutoff, in our DFT code, 3 runs (103 atoms): 85 to 107 s each on one H100.", "a stretch of the search for hops, in r²SCAN at the searches' cutoff, in our DFT code, 3 runs (103 atoms): 507 to 725 s each on one H100.", "single points in r²SCAN, with the search for lower states, in our DFT code, 8 runs (102 to 103 atoms): 158 to 1,286 s each on 8 vCPUs (AMD EPYC 9755).", "single points in r²SCAN, then r²SCAN+rVV10, then PBEsol, with the search for lower states, in our DFT code, 6 runs (103 atoms): 484 to 628 s each on 8 vCPUs (AMD EPYC 9755).", "single points in HSE06, then DD-PBE0, with the search for lower states, in our DFT code, 6 runs (103 atoms): 50 to 59 s each on one H100.", "relaxations of the film with the guest taken out, in r²SCAN at the searches' cutoff, in our DFT code, 3 runs (102 atoms): 413 to 625 s each on 4 vCPUs (AMD EPYC 9755).", "bands that could complete a lower chain, in r²SCAN at the searches' cutoff, in our DFT code (103 atoms): 25 s on one H100."]}